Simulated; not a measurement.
{"formula": "Mg3Ni2Ir3B", "space_group": "P-62m", "property": "magnetic ground state among collinear orders", "method": {"name": "r²SCAN", "program": "dft", "known_error": "On metals of V to Ni other than oxides and halides in our tests, it told rightly whether a magnet has a net moment or is an antiferromagnet in 82 of 96, made strong magnets' net moments 14% too large on average, and gave moments to 13 of 22 that have no magnetic order. Its competing phases and elements may have used any of our builds. Put on one zero, their energies agreed within 0.13 meV per atom in nine of ten, but about one magnetic run in fifty ended in another state."}, "notes": ["The moments are spins alone, and a site's is that within a sphere whose radius is about 0.4 of its atom's shortest bond.", "The values with spin–orbit coupling rest on a further run, with no atom moved and the spins started along c. All the others leave it out.", "Moments that are too large can reverse the polarisation's sign, as they do in iron.", "In our tests r²SCAN made most magnetic metals' net moments too large, a few by over half. A weak moment can be several times too large, and even a large one may not be real."], "caution": "Some of these results are doubtful; see the notes after them.", "structure": {"cell": {"a": 6.761, "c": 2.958}, "sites": [["Mg", "3f", 0.3927, 0, 0], ["Ni", "2d", "1/3", "2/3", 0.5], ["Ir", "3g", 0.7543, 0, 0.5], ["B", "1a", 0, 0, 0]], "relaxed_in": "r²SCAN", "starting_structure": "a calculated one from the Alexandria database"}, "values": {"magnetic_order": "ferromagnetic", "kind_of_order_is_decided_in_this_method": false, "net_moment_μB_per_formula_unit": 1.4, "magnetisation_T": 0.14, "site_moments_μB": {"Ni": 0.53, "Ir": 0.12}, "spin_polarisation_at_fermi_level_percent": -31, "with_spin_orbit": {"sizes_of_spin_moments_μB": {"Ni": 0.53}, "net_spin_moment_μB_per_formula_unit": 1.35}, "without_it_on_the_same_k_points": {"sizes_of_spin_moments_μB": {"Ni": 0.58}, "net_spin_moment_μB_per_formula_unit": 1.51}, "list_of_orders": [{"order": "parallel spins", "energy_meV_per_magnetic_atom": 0}, {"order": "spins opposed in none of the Ni–Ni pairs at 2.95 Å and 2/3 at 3.91 Å", "energy_meV_per_magnetic_atom": 2.5}, {"order": "spins opposed in none of the Ni–Ni pairs at 2.95 Å and 1/3 at 3.91 Å", "energy_meV_per_magnetic_atom": 12.9}, {"order": "spins opposed in none of the Ni–Ni pairs at 2.95 Å and all at 3.91 Å", "energy_meV_per_magnetic_atom": 14.2}]}, "ground_state": {"method": "r²SCAN", "program": "dft", "energy_above_hull_meV_per_atom": 110}, "notes_on_the_results": {"notes": ["By their coarse meshes of k-points, the list's energies can be several meV off.", "The polarisation is averaged over about 0.1 eV, and is negative since it favours the minority spin.", "The magnetic order is undecided, since the lowest states are too close to rank with confidence. One of them has opposed spins and no net moment, and the values are for another.", "This is the lowest state found from 11 collinear starts. The list's distances and energies, per Ni, are from rougher runs with fewer k-points, on the structure relaxed from parallel spins. With the two compared states relaxed and with the full k-points, the best other state lies 2.2 meV per Ni higher. The list leaves out further states, from +37 up."]}}